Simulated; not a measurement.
{"formula": "Ba6Bi3O", "space_group": "Cmc2_1", "property": "surface energy and work function", "of": {"face": "(2 2 1)", "terminations": ["Ba, with Ba at 0.35 Å and 2 Ba at 0.53 Å beneath it as cut", "Ba, with 2 Ba at 1.04 Å beneath it as cut"]}, "method": {"name": "r²SCAN+rVV10 on a slab", "program": "dft", "known_error": "In our r²SCAN tests on four faces of Fe and Ni, work functions were 0.25 to 1.0 eV too low, and Fe's mean surface energy matched measurement; other magnets' are untested."}, "notes": ["The slab was started in the crystal's magnetic order, and no other was tried at the face.", "The surface stress is rough: in our test on one face of a metal, it went from 0.8 to 1.9 N/m with the mesh and the thickness.", "The slab's two sides differ, so its energy and stress are their means, and any pair of numbers is in the order of the terminations.", "The slab is bare and stoichiometric. A learned potential (PET-OMat) chose its cut and starting positions, from which r²SCAN+rVV10 relaxed it, with its middle held. A reconstruction may have been missed, and no other thickness was tried.", "The values leave out spin–orbit coupling.", "The remaining notes are on the crystal's structure and ground state.", "r²SCAN+rVV10 can give a metal moments that are too large, or that the real one lacks, and can choose the wrong order."], "caution": "The crystal's structure or ground state is in some doubt; see the notes after the results.", "structure": {"cell": {"a": 13.512, "b": 16.732, "c": 8.026}, "sites": [["Ba", "4a", 0, 0.0478, 0], ["Ba", "4a", 0, 0.2126, 0.4359], ["Ba", "8b", 0.1459, 0.2569, 0.9859], ["Ba", "8b", 0.1534, 0.4836, 0.4377], ["Bi", "4a", 0, 0.3767, 0.7173], ["Bi", "8b", 0.1783, 0.105, 0.6691], ["O", "4a", 0, 0.1859, 0.1195]], "relaxed_in": "r²SCAN+rVV10", "starting_structure": "a calculated one from the Alexandria database", "slab": {"atoms": 60, "thickness_A": 13.2, "surface_cell": {"a": 10.75, "b": 19.32, "gamma": 83.3}}}, "values": {"mean_surface_energy_J_per_m2": 0.43, "work_function_eV": [2.44, 2.21], "mean_tensile_surface_stress_averaged_over_directions_N_per_m": 0.5, "outer_atoms_move_out_from_slab_middle_A": [{"Ba": -0.04}, {"Ba": -0.1}]}, "ground_state": {"method": "r²SCAN+rVV10", "program": "dft", "energy_above_hull_meV_per_atom": 120, "magnetic_order": "ferromagnetic", "kind_of_order_is_decided_in_this_method": false}, "notes_on_the_results": {"notes": ["The cut breaks 6.3 Ba–Bi (3.47 to 3.77 Å), 4.8 Ba–Ba (3.94 to 4.36 Å) and 1.0 Ba–O (2.54 to 2.58 Å) bonds per nm², for the two new faces together.", "Another cut of this face gives 0.42 J/m², as the mean of its two sides.", "The remaining notes are on the crystal's structure and ground state.", "The magnetic order is undecided, since a rougher run with opposed spins, which are slight within the atomic spheres, ended near or below parallel spins and wasn't followed up."]}, "run_times": {"this_property": ["The learned potential PET-OMat, first guess at the structure, which DFT may not use (20 atoms): 10 s on 4 vCPUs (AMD EPYC).", "The learned potential PET-OMat, screening and relaxations of candidate slabs, 3 runs (at most 96 atoms): from 32 s (1 face) to 4.7 min (13 faces) on 16 vCPUs, summing to 6.9 min.", "r²SCAN+rVV10 relaxation in a fixed cell, 2 runs (60 atoms, 8 k-points, spin-polarised, cell with vacuum, 6 steps): 10 to 16 min each on 32 vCPUs (AMD EPYC).", "r²SCAN+rVV10 relaxation in a fixed cell, 6 runs (spin-polarised, cell with vacuum): from 1.9 min (20 atoms, 20 k-points, 5 steps) to 3.7 min (40 atoms, 15 k-points, 6 steps) on 16 vCPUs (AMD EPYC), summing to 17 min.", "r²SCAN+rVV10 single point, 3 runs (60 atoms, 18 k-points, spin-polarised, cell with vacuum): 7.5 to 11 min each on 32 vCPUs (AMD EPYC), summing to 29 min.", "r²SCAN+rVV10 single point, 7 runs (spin-polarised): from 94 s (20 atoms, 42 k-points, cell with vacuum) to 5.7 min (20 atoms, 270 k-points) on 16 vCPUs (AMD EPYC), summing to 23 min.", "Together these used 42 vCPU-hours.", "These runs were for 6 cuts of its faces together."]}}